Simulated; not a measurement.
{"formula": "Ca3Zn3In", "space_group": "C2/m", "property": "plasma frequency and Fermi velocity", "method": {"name": "r²SCAN", "program": "The DFT code and BoltzTraP2 26.3.1", "known_error": "In our tests on 28 metals, its plasma frequencies missed the measured ones by 13% in the median and were mostly too high, most of all in the magnets Fe and FeSn, at 1.7 and 2.6 times the measured."}, "notes": ["BoltzTraP2 interpolated the bands from 3322 irreducible k-points. The sums over the Fermi surface are at 300 K, without spin–orbit coupling. The plasma frequency is Drude's, unscreened. All electrons are taken to have one mean free path λ, which isn't calculated. Correlations that make electrons heavier are left out."], "values": {"plasma_frequency_eV": 3.47, "rms_fermi_velocity_1e5_m_per_s": 4.29, "resistivity_times_mean_free_path_1e-16_ohm_m2": 19.6, "lowest_plasma_frequency_eV": 2.78, "highest_plasma_frequency_eV": 4.43, "resistivity_times_mean_free_path_along_best_axis_1e-16_ohm_m2": 13.1, "resistivity_times_mean_free_path_along_worst_axis_1e-16_ohm_m2": 29.5}, "structure": {"cell": {"a": 11.354, "b": 4.455, "c": 14.917, "beta": 109.47}, "sites": [["Ca", "4i", 0.0259, 0, 0.3809], ["Ca", "4i", 0.1073, 0, 0.9227], ["Ca", "4i", 0.2459, 0, 0.2274], ["Zn", "4i", 0.3817, 0, 0.4601], ["Zn", "4i", 0.4047, 0, 0.9231], ["Zn", "4i", 0.4591, 0, 0.7701], ["In", "4i", 0.2561, 0, 0.5987]], "relaxed_in": "r²SCAN", "starting_structure": "a calculated one from the Alexandria database"}, "ground_state": {"method": "r²SCAN", "program": "dft", "energy_above_hull_meV_per_atom": 57, "magnetic_order": "none"}, "notes_on_the_results": {"notes": ["The plasma frequency is 4.43 eV along b, 2.96 at 6° from the normal to the ab plane and 2.78 at 6° from a, with a root mean square of 3.47. On their own k-mesh, these sums have 0.64 states per eV and atom at the Fermi level.", "The resistivity times λ is 13.1 × 10⁻¹⁶ Ω m² along b, 23.1 at 8° from c and 29.5 at 8° from the normal to the bc plane, with a harmonic mean of 19.6."]}, "run_times": {"this_property": ["r²SCAN single point with band energies, 10 runs (14 atoms, 144 k-points): from 18 s (bands at 82 k-points) to 1.8 min (bands at 1,661 k-points) on 16 vCPUs (AMD EPYC), summing to 9.1 min.", "BoltzTraP2, band interpolation and Boltzmann transport, 4 runs (14 atoms, 10 bands): from 3 s (82 irreducible k-points) to 9 s (1,256 irreducible k-points) on 4 vCPUs (Intel Xeon), summing to 20 s.", "BoltzTraP2, band interpolation and Boltzmann transport (14 atoms, 10 bands, 3,322 irreducible k-points): 25 s on 32 vCPUs (AMD EPYC).", "Together these used 2.7 vCPU-hours."]}}